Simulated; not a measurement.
{"formula": "Ag3CuCl8", "space_group": "C2/m", "property": "effective masses", "method": {"name": "r²SCAN+rVV10 without spin–orbit coupling or phonons, as the bare bands' conductivity masses, averaged over each edge's carriers at 300 K", "program": "The DFT code and BoltzTraP2 26.3.1"}, "notes": ["A carrier's mass is the harmonic mean over directions.", "The distance to the next band is the least at one k-point, among the states within 0.1 eV of the edge.", "The masses are averaged over magnetic domains.", "The moments are held in their order, which a real crystal may have lost at 300 K. Another order, even of nearly the same energy, can halve or double a heavy mass.", "Values are capped at 50 mₑ. A heavier mass is only rough, and the interpolation's noise can make it far too light.", "The remaining notes are on the crystal's structure and ground state.", "r²SCAN binds monovalent Cu in halides too weakly against divalent Cu and the metal, by 0.3 to 0.5 eV for each Cu atom in our tests against measurement. So it makes the real CuCl, CuBr and CuI unstable, and halides with less Cu too stable.", "A non-collinear magnetic order, of which none was calculated, may be lower.", "Without a U, the gap in r²SCAN+rVV10 of a compound with moments on an open d shell can be several times too narrow.", "r²SCAN+rVV10 can choose the wrong magnetic order, or give one to a crystal that really has none."], "caution": "Some of these results are doubtful; see the notes after them.", "structure": {"cell": {"a": 13.231, "b": 6.984, "c": 6.75, "beta": 116.14}, "sites": [["Ag", "2a", 0, 0, 0], ["Ag", "4f", 0.25, 0.25, 0.5], ["Cu", "2b", 0, 0.5, 0], ["Cl", "4i", 0.2517, 0, 0.2471], ["Cl", "4i", 0.2477, 0, 0.7532], ["Cl", "8j", -0.0051, 0.2683, 0.2336]], "relaxed_in": "r²SCAN+rVV10", "starting_structure": "a calculated one from the Alexandria database"}, "values": {"electron_mass_mₑ": 3.7, "electron_masses_by_direction_mₑ": {"along b": 1.8, "along c": 4.1, "normal to the bc plane": "over 50"}, "electron_mass_within_layers_mₑ": 3.1, "electron_density_of_states_mass_mₑ": 11, "effective_density_of_conduction_states_at_300_K_per_cm3": 9.5e+20, "distance_to_the_next_conduction_band_of_its_spin_eV": 0.0, "hole_mass_mₑ": 2.7, "hole_masses_by_direction_mₑ": {"along c": 1.6, "along b": 2.1, "normal to the bc plane": "over 50"}, "hole_mass_within_layers_mₑ": 3.0, "hole_density_of_states_mass_mₑ": 6.0, "effective_density_of_valence_states_at_300_K_per_cm3": 3.6e+20, "distance_to_the_next_valence_band_of_its_spin_eV": 0.03}, "ground_state": {"method": "r²SCAN+rVV10", "program": "dft", "energy_above_hull_meV_per_atom": 8, "magnetic_order": "antiferromagnetic"}, "notes_on_the_results": {"notes": ["Electrons: 1.75 mₑ along b, 4.10 along c and 190 normal to the bc plane, with a harmonic mean of 3.66. Within the layers the mass runs from 1.75 mₑ along b to 13.6 at 28° from [101], with a harmonic mean of 3.10. Their density-of-states mass, with all bands and valleys, is 11.3 mₑ. At the edge's own wavevector, the next band of its spin lies 0.06 eV higher. Among the states within 0.1 eV of the edge, that vertical distance falls to zero.", "Holes: 1.64 mₑ along c, 2.07 along b and 380 normal to the bc plane, with a harmonic mean of 2.74. Within the layers the mass runs from 2.07 mₑ along b to 5.58 at 28° from [101], with a harmonic mean of 3.02. Their density-of-states mass, with all bands and valleys, is 5.96 mₑ. At the edge's own wavevector, the next band of its spin lies 0.12 eV lower. Among the states within 0.1 eV of the edge, that vertical distance falls to about 0.03 eV.", "The gap of these bands, 0.48 eV, is well under HSE06's, 1.49, but HSE06 can overstate the gaps of such compounds, so either may be the nearer.", "The real crystal may be a metal, without these band edges.", "The magnetic cell is twice as large as the crystal's primitive cell. That folds the bands, so the next band can be the same one, brought from another wavevector.", "The remaining notes are on the crystal's structure and ground state.", "In its magnetic order, a distortion shifts atoms by up to 0.01 Å, which is averaged out in the structure that is given."], "on_the_method": {"known_error": "We have no test on magnets or on bands as narrow as its electrons', whose masses depend strongly on the functional, and whose real carriers often hop as small polarons."}}, "run_times": {"this_property": ["r²SCAN+rVV10 single point with band energies, 8 runs (24 atoms, 72 k-points, spin-polarised): from 2.7 min (bands at 147 k-points) to 6.1 min (bands at 160 k-points) on 16 vCPUs (Intel Xeon), summing to 33 min.", "BoltzTraP2, band interpolation and Boltzmann transport (24 atoms, 16 bands, 579 irreducible k-points): 7 s on 4 vCPUs (AMD EPYC).", "Together these used 8.9 vCPU-hours."]}}